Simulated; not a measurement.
{"formula": "RhPdZnIn", "space_group": "Pmmm", "property": "relaxed structure and formation energy", "method": {"name": "r²SCAN", "program": "dft", "known_error": "On alloys and other crystals with few anions or none in our tests, it missed measured formation enthalpies by 0.05 eV per atom and volumes by 1.5% on average. Its competing phases and elements may have used any of our builds. Put on one zero, their energies agreed within 0.13 meV per atom in nine of ten, but about one magnetic run in fifty ended in another state."}, "notes": ["The hull is built from a list of measured and predicted phases of these elements, in the same method. Most of those were relaxed by a learned potential and then loosely by DFT, which in a few left the potential's cell as it was.", "In our tests the cohesive energies of 22 transition metals missed by 0.4 eV per atom on average, and a compound carries its elements' errors in proportion.", "The states at the Fermi level are averaged over about 0.1 eV.", "Our list of phases has no other structure of this formula, so none was compared."], "structure": {"cell": {"a": 3.407, "b": 4.226, "c": 4.252}, "sites": [["Rh", "1a", 0, 0, 0], ["Pd", "1g", 0, 0.5, 0.5], ["Zn", "1d", 0.5, 0, 0.5], ["In", "1f", 0.5, 0.5, 0]], "relaxed_in": "r²SCAN", "before_relaxation": {"source": "a calculated one from the Alexandria database", "space_group": "Pmmm", "cell": {"a": 3.474, "b": 4.25, "c": 4.281}, "sites": [["Rh", "1a", 0, 0, 0], ["Pd", "1g", 0, 0.5, 0.5], ["Zn", "1d", 0.5, 0, 0.5], ["In", "1f", 0.5, 0.5, 0]]}}, "values": {"formation_energy_eV_per_atom": -0.528, "energy_above_hull_meV_per_atom": 30, "cohesive_energy_eV_per_atom": 3.88, "band_gap_eV": 0.0, "states_at_fermi_level_per_eV_per_atom": 0.22, "unenhanced_sommerfeld_coefficient_mJ_per_K2_per_mol_of_atoms": 0.51, "density_g_per_cm3": 10.57, "volume_Å3_per_atom": 15.31, "magnetic_order": "none", "dimensions_of_bonding": 3, "is_polar": false, "nearest_neighbours_Å": {"Pd–Zn": 2.71, "Rh–In": 2.71}, "neighbours": {"Rh": "4 In at 2.71 Å, 4 Zn at 2.72 Å and 4 Pd at 3.00 Å", "Pd": "4 Zn at 2.71 Å, 4 In at 2.72 Å and 4 Rh at 3.00 Å", "Zn": "4 Pd at 2.71 Å, 4 Rh at 2.72 Å and 4 In at 3.00 Å", "In": "4 Rh at 2.71 Å, 4 Pd at 2.72 Å and 4 Zn at 3.00 Å"}, "shortest_distances_of_other_pairs_Å": {"Rh–Rh": 3.41, "Pd–Pd": 3.41, "Zn–Zn": 3.41, "In–In": 3.41}, "lowest_mixture_of_other_formulas": [{"formula": "RhPd3Zn4", "space_group": "Pmmm", "share_of_atoms": 0.5, "formation_energy_eV_per_atom": -0.586, "structure_is_from": "Alexandria"}, {"formula": "RhIn", "space_group": "Pm-3m", "share_of_atoms": 0.375, "formation_energy_eV_per_atom": -0.515, "structure_is_from": "the Materials Project"}, {"formula": "Pd13In9", "space_group": "P-3m1", "share_of_atoms": 0.066, "formation_energy_eV_per_atom": -0.588, "structure_is_by_analogy": true}, {"formula": "Pd2In3", "space_group": "P-3m1", "share_of_atoms": 0.059, "formation_energy_eV_per_atom": -0.556, "structure_is_from": "the Materials Project"}], "energy_above_that_mixture_meV_per_atom": 30}, "notes_on_the_results": {"notes": ["DFT reaches this structure both by itself and after a learned potential has taken the relaxation's first steps. No distortion of lower symmetry was looked for, except any that an order of spins or orbitals brings, so the crystal may be unstable against one.", "The formation energy is relative to fcc Rh, fcc Pd (ferromagnetic in r²SCAN, unlike the real metal; the moments lower that metal by about 10 meV per Pd atom), hcp Zn and tetragonal In.", "No lower state came from starting with parallel spins.", "Its electrons could fill whole bands, but these overlap the next by at least 1.96 eV."]}, "run_times": {"relaxation_and_ground_state": ["The learned potential PET-MAD, first guess at the structure, which DFT may not use (4 atoms): 13 s on 4 vCPUs (AMD EPYC).", "r²SCAN single point, 5 runs (4 atoms): from 6 s (490 k-points, light settings) to 10 s (490 k-points, spin-polarised, light settings) on 4 vCPUs (AMD EPYC), summing to 41 s.", "r²SCAN relaxation, 2 runs (4 atoms): 12 s (240 k-points, 4 steps) and 21 s (588 k-points, 7 steps) on 4 vCPUs (AMD EPYC).", "r²SCAN relaxation (4 atoms, 3,388 k-points, 5 steps): 16 s on 16 vCPUs (AMD EPYC).", "r²SCAN single point with band energies (4 atoms, 686 k-points, bands at 534 k-points): 15 s on 4 vCPUs (AMD EPYC).", "Together these used 11 vCPU-minutes."]}}